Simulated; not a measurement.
{"formula": "ScIrCuIn", "space_group": "F-43m", "property": "optical response and colour of a metal", "method": {"name": "r²SCAN", "program": "dft", "known_error": "In our tests on 21 metals, its reflectance near 633 nm missed the measured one by 4 percentage points in the median, but by 19 to 28 in copper, TiN and AuAl₂, and in an earlier test by 38 in VN."}, "notes": ["The spectrum is that of independent particles, without local fields or spin–orbit coupling. The free electrons' damping isn't calculated, but taken as 0.1 eV. The transitions between bands are smeared by 0.1 eV, and their lifetimes, which would smooth peaks and dips, are left out.", "A reflectance is a flat surface's at normal incidence, and the colour is that of its mirror reflection in daylight. They and ε are means over polarisations. The film is free-standing and has that mean ε, and the sunlight is AM1.5G. The sphere is far smaller than the wavelength, and a value for a range is a mean over photon energy. The dip is the lowest clear local minimum from 390 to 750 nm, and its place is only rough.", "r²SCAN puts the filled d bands of Cu too high, so any transitions from them begin too low, in a true metal by some tenths of an eV.", "The lowest plasmon is taken as the first energy at which ε₁ rises through zero with an ε₂ under 2, or under 5 if that zero is sharp. The strongest peak of energy loss can lie far higher. Over 8 eV ε₁ often grazes zero, so the plasmon can be many eV wide, and another zero could have counted. Its energy hasn't been tested against measurement."], "values": {"unscreened_plasma_energy_of_free_electrons_eV": 5.56, "lowest_plasmon_eV": 13.16, "interband_onset_eV": null, "reflectance_percent": {"450 nm": 47, "550 nm": 42, "633 nm": 46, "650 nm": 47}, "permittivity_at_633_nm": {"ε1": -0.13, "ε2": 13}, "dip_in_reflectance": {"wavelength_nm": 500, "reflectance_percent": 40}, "interband_ε2": {"0.5 eV": 62, "0.75 eV": 34, "1 eV": 19, "1.25 eV": 7.9, "1.5 eV": 11, "2 eV": 12, "3 eV": 16, "5 eV": 12}, "plasmonic_quality_−ε1/ε2_at_633_nm": 0.01, "colour_CIELAB": {"L*": 71, "a*": 6, "b*": -3, "C*": 7}, "sunlight_absorbed_by_an_opaque_piece_percent": 42, "daylight_through_a_10_nm_film_percent": 35, "absorption_of_a_small_sphere_in_water_um2_per_um3": {"400 to 700 nm": 16, "700 to 1350 nm": 7.9}, "mean_interband_ε2_from_800_to_2500_nm": 23}, "structure": {"cell": {"a": 6.423}, "sites": [["Sc", "4a", 0, 0, 0], ["Ir", "4c", 0.25, 0.25, 0.25], ["Cu", "4d", 0.75, 0.75, 0.75], ["In", "4b", 0.5, 0.5, 0.5]], "relaxed_in": "r²SCAN", "starting_structure": "a calculated one from the Open Quantum Materials Database"}, "ground_state": {"method": "r²SCAN", "program": "dft", "energy_above_hull_meV_per_atom": 88, "magnetic_order": "none"}, "notes_on_the_results": {"notes": ["The mean ε₁ first rises through zero at 1.44 eV, but with an ε₂ of 8.3 that is too damped to count as a plasmon. The lowest zero that is sharp, or has little loss, is the plasmon at 13.16 eV.", "Up to 8 eV, the mean ε₂ of the transitions between bands has local peaks of 19 at 1.7 eV, 16 at 2.8 eV and 14 at 4.8 eV. It is already over 1 at 0.3 eV, the lowest energy that is looked at, so no onset is given. A clear window, in which it stays under 1 just above the plasmon, is looked for only where the plasmon lies under 5 eV.", "Between 0.5 and 5 eV, a small sphere of it in water absorbs with its most prominent peak at 1.40 eV, where its cross-section for each volume is 22 μm² per μm³ and ε is −3.5 + 6.9i. By 5 eV that cross-section has risen further, to 44. The sphere's plasmon needs ε₁ near −3.5 and a small ε₂."]}, "run_times": {"this_property": ["r²SCAN single point with independent-particle optics (4 atoms, 1,024 k-points, 62 bands, k·p interpolation between the k-points): 28 s on 4 vCPUs (AMD EPYC)."]}}